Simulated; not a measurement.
{"material": "amorphous Zn₅₈Sn₃₀Ga₁₂ oxide", "nominal_atomic_percent": {"Ga": 5.08, "O": 57.63, "Sn": 12.71, "Zn": 24.58}, "how_its_cells_were_made": "The learned potential PET-MAD-S 1.6 cooled 6 melts of about 100 atoms (starting temperature 3200 to 4100 K) at 71 to 230 K/ps, with its pressure corrected to DFT's, to 45% of their starting temperature, and then to 300 K in a few ps. VASP, in r²SCAN+rVV10 without spin, then relaxed each glass's atoms and volume at 0 K. Springs kept the hot anions from pairing. So fast a quench leaves more disorder than a real glass has, and the composition may really crystallise or unmix.", "cell": "Number 3 of 6. One cell's values scatter about the glass's.", "atoms_in_the_cell": {"Ga": 6, "O": 57, "Sn": 12, "Zn": 24}, "structure": {"method": "A learned potential's quench, last relaxed in r²SCAN+rVV10 by our DFT code.", "cubic_cell_side_angstrom": 10.605, "positions_angstrom": {"Ga": [[6.07, 8.77, 1.21], [2.62, 4.16, 6.16], [7.76, 1.28, 4.92], [0.89, 10.0, 6.77], [6.93, 0.42, 7.64], [0.84, 10.16, 9.94]], "O": [[7.94, 10.03, 5.03], [3.79, 3.06, 5.12], [8.43, 4.59, 3.16], [6.45, 1.68, 6.37], [3.71, 0.81, 7.83], [9.26, 3.01, 9.0], [0.27, 5.55, 1.43], [0.87, 3.11, 3.43], [5.99, 6.65, 8.07], [10.38, 8.63, 5.98], [1.31, 7.9, 3.52], [4.66, 5.23, 10.39], [10.08, 5.42, 9.08], [8.57, 5.15, 6.95], [9.77, 0.12, 10.36], [6.92, 1.28, 9.18], [3.2, 3.71, 7.84], [4.75, 7.54, 4.59], [2.33, 0.53, 10.45], [4.11, 2.38, 2.48], [6.78, 9.43, 10.22], [4.95, 0.0, 1.11], [1.02, 6.32, 7.26], [3.21, 4.88, 2.16], [0.91, 0.47, 5.2], [8.82, 7.35, 2.63], [0.93, 3.37, 6.33], [8.88, 2.38, 5.98], [6.69, 7.12, 0.72], [6.35, 9.35, 7.13], [2.13, 6.52, 10.01], [5.78, 5.05, 2.6], [10.28, 5.75, 4.78], [6.66, 4.1, 8.52], [8.67, 7.68, 8.35], [6.51, 2.74, 0.98], [4.0, 8.81, 9.57], [10.13, 9.7, 2.47], [8.16, 5.0, 0.09], [9.9, 7.76, 10.56], [8.76, 10.43, 7.65], [7.48, 7.44, 5.38], [6.4, 4.77, 5.49], [4.21, 2.62, 10.11], [1.4, 8.89, 0.74], [9.51, 2.69, 1.24], [3.01, 10.19, 2.93], [1.05, 9.0, 8.5], [6.49, 1.97, 3.68], [6.51, 9.59, 2.83], [1.44, 3.4, 10.22], [2.63, 5.67, 5.12], [4.78, 10.57, 4.88], [0.94, 0.89, 8.15], [4.28, 7.95, 1.53], [2.43, 8.92, 6.23], [9.15, 1.47, 3.56]], "Sn": [[8.44, 8.71, 6.6], [10.57, 2.22, 4.95], [10.12, 4.02, 10.52], [0.53, 7.11, 9.04], [0.07, 7.69, 1.81], [3.21, 9.6, 0.94], [2.55, 2.08, 9.02], [7.81, 5.82, 8.7], [5.02, 0.67, 3.03], [4.8, 3.82, 1.18], [1.1, 7.01, 5.39], [7.59, 5.87, 1.86]], "Zn": [[2.11, 5.03, 0.58], [5.52, 3.71, 4.23], [8.44, 9.19, 3.32], [5.75, 6.51, 6.07], [9.64, 1.26, 8.61], [5.89, 8.43, 8.82], [4.0, 6.98, 10.3], [6.14, 8.99, 4.85], [10.46, 4.74, 3.16], [7.93, 2.79, 2.42], [7.34, 3.52, 6.76], [3.47, 9.04, 4.59], [8.62, 9.11, 9.93], [3.31, 9.5, 7.93], [4.78, 4.28, 8.73], [5.51, 1.16, 10.33], [10.4, 4.65, 7.2], [9.81, 0.85, 1.64], [4.24, 6.43, 3.03], [1.09, 9.95, 3.62], [8.31, 5.65, 5.02], [4.43, 1.48, 6.17], [7.5, 2.97, 9.9], [2.72, 3.4, 3.41]]}}, "density": {"method": "The volume that VASP's r²SCAN+rVV10 gave after the learned potential's quench.", "known_error": "It was 4% from the measured density (root mean square) in 45 oxide glasses and dense films.", "g_per_cm3": 6.02}, "thermal_conductivity": {"method": "Calculated by the harmonic theory of Allen and Feldman, in r²SCAN+rVV10 without spin, by our plane-wave PAW DFT code. That relaxed the cell's atoms again at its volume, to 0.003 eV/Å, and found its force constants by perturbation theory, at 500 eV and Γ. They were interpolated to 4×4×4 wavevectors, with the long-ranged forces of the Born charges. A mode's diffusivity sums its couplings to the others by the heat flux, and we gave that sum's delta function a Gaussian's standard deviation of 1 meV, which is four spacings of the lower half of the modes. The modes have Bose–Einstein statistics, and the structure is frozen at every temperature. Anharmonicity, the long free paths of sound waves, any electrons' heat and a film's interfaces are left out.", "known_error": "It usually reads low, and it failed its check on films. For about 55 bulk oxide glasses at room temperature, it gave a median 0.8 of the measured value, and 0.65 to 1.1 for eight in ten. About a quarter of those were measured as diffusivities, which we multiplied by our own heat capacities. For 19 oxide and nitride films the median was 0.8 too, but that range was 0.5 to 1.6, and it predicted the changes between one laboratory's films no better than assuming none. In–Zn and In–Ga–Zn oxides read 0.45 to 0.75, and no oxide of Hf or Zr could be checked. Other temperatures are nearly unchecked, and the cold values can be much lower still, as Si₃N₄'s was at 100 K.", "at_300_k_w_per_m_k": 0.835, "along_x_y_and_z_at_300_k_w_per_m_k": [0.805, 0.876, 0.822], "by_temperature_w_per_m_k": {"100 K": 0.475, "150 K": 0.624, "200 K": 0.723, "250 K": 0.789, "300 K": 0.835, "400 K": 0.889, "500 K": 0.919, "600 K": 0.936}}, "dielectric_response": {"method": "Perturbation theory in r²SCAN+rVV10 by our DFT code, on a shifted 2×2×2 mesh, with the ions' part from the harmonic modes at Γ. One soft mode can dominate that part in a cell.", "known_error": "These weren't themselves checked against measurements. In 356 oxide cells both constants were a median 2% above those of a method in VASP, whose static constant erred by about 25% against measured oxides. That one was 1.6 to 1.8 times too high for five of nine films with much La or Zr, and only 0.4 to 0.6 of the four highest measured constants, those of Nb₂O₅, SrTa₂O₆, LaLuO₃ and a bismuth borate.", "electronic_dielectric_constant": 4.25, "static_dielectric_constant": 17.3, "mean_born_charges_e": {"Ga": 2.93, "O": -2.07, "Sn": 4.01, "Zn": 2.17}}, "notes_on_the_results": {"remarks": ["1 of the 6 melts showed Bragg peaks at first, and ended amorphous only when cooled again, faster."]}, "run_times": ["r²SCAN+rVV10 relaxation, perturbation theory with a field and Allen–Feldman sums in our DFT code (99 atoms): 555 s on 16 vCPUs (AMD EPYC)."]}